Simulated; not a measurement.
{"formula": "Ca3Ni6GaB2", "space_group": "R-3m", "property": "relaxed structure and formation energy", "method": {"name": "r²SCAN", "program": "dft", "known_error": "On alloys and other crystals with few anions or none in our tests, it missed measured formation enthalpies by 0.05 eV per atom and volumes by 1.5% on average. Its competing phases and elements may have used any of our builds. Put on one zero, their energies agreed within 0.13 meV per atom in nine of ten, but about one magnetic run in fifty ended in another state."}, "notes": ["A learned potential took the relaxation's first steps, and DFT finished it. No distortion of lower symmetry was looked for, except any that an order of spins or orbitals brings, so the crystal may be unstable against one.", "The hull is built from a list of measured and predicted phases of these elements, in the same method. Most of those were relaxed by a learned potential and then loosely by DFT, which in a few left the potential's cell as it was.", "In our tests the cohesive energies of 22 transition metals missed by 0.4 eV per atom on average, and a compound carries its elements' errors in proportion.", "The states at the Fermi level are averaged over about 0.1 eV.", "A label such as Ca1 counts that element's sites, in the structure's order.", "Our list of phases has no other structure of this formula, so none was compared."], "values": {"formation_energy_eV_per_atom": -0.385, "energy_above_hull_meV_per_atom": 0, "cohesive_energy_eV_per_atom": 4.5, "band_gap_eV": 0.0, "states_at_fermi_level_per_eV_per_atom": 0.5, "unenhanced_sommerfeld_coefficient_mJ_per_K2_per_mol_of_atoms": 1.17, "density_g_per_cm3": 5.72, "volume_Å3_per_atom": 13.65, "magnetic_order": "none", "dimensions_of_bonding": 3, "is_polar": false, "nearest_neighbours_Å": {"Ni–B": 1.99, "Ni–Ga": 2.61, "Ca–Ni": 2.93, "Ca–Ca": 3.01}, "neighbours": {"Ca1": "12 Ni at 2.93 Å, 6 B at 3.01 Å and 2 Ca at 3.01 Å", "Ca2": "4 Ca (1 at 3.01 and 3 at 3.15 Å), 9 Ni (3 at 3.03 and 6 at 3.09 Å) and 3 Ga at 3.04 Å", "Ni": "2 B at 1.99 and 2.04 Å (97° apart), 5 Ni (2 at 2.57, 2 at 2.64 and 1 at 2.68 Å), 1 Ga at 2.61 Å and 5 Ca (2 at 2.93, 1 at 3.03 and 2 at 3.09 Å)", "Ga": "6 Ni at 2.61 Å and 6 Ca at 3.04 Å [icosahedron]", "B": "6 Ni (3 at 1.99 and 3 at 2.04 Å) and 3 Ca at 3.01 Å"}, "lowest_mixture_of_other_formulas": [{"formula": "Ca3Ni7B2", "space_group": "R-3m", "share_of_atoms": 0.605, "formation_energy_eV_per_atom": -0.316, "structure_is_from": "the Materials Project"}, {"formula": "Ca3Ni4Ga4", "space_group": "I-43m", "share_of_atoms": 0.224, "formation_energy_eV_per_atom": -0.508, "structure_is_from": "the Materials Project"}, {"formula": "CaNi2B2", "space_group": "C2/c", "share_of_atoms": 0.165, "formation_energy_eV_per_atom": -0.413, "structure_is_from": "our own calculations"}, {"formula": "Ca28Ga11", "space_group": "Imm2", "share_of_atoms": 0.007, "formation_energy_eV_per_atom": -0.362, "structure_is_from": "the Materials Project"}], "energy_above_that_mixture_meV_per_atom": -9}, "structure": {"cell": {"a": 5.208, "c": 20.917}, "sites": [["Ca", "3a", 0, 0, 0], ["Ca", "6c", 0, 0, 0.144], ["Ni", "18h", 0.1642, 0.8358, 0.3974], ["Ga", "3b", 0, 0, 0.5], ["B", "6c", 0, 0, 0.3306]], "relaxed_in": "r²SCAN", "before_relaxation": {"source": "a guess, made by putting other elements into another crystal's structure, and relaxing or resizing it with learned potentials", "space_group": "R-3m", "cell": {"a": 5.204, "c": 20.922}, "sites": [["Ca", "3a", 0, 0, 0], ["Ca", "6c", 0, 0, 0.144], ["Ni", "18h", 0.1642, 0.8358, 0.3975], ["Ga", "3b", 0, 0, 0.5], ["B", "6c", 0, 0, 0.331]]}}, "notes_on_the_results": {"notes": ["The formation energy is relative to fcc Ca, ferromagnetic fcc Ni, α-Ga and α-rhombohedral B.", "The relaxed crystal is itself among the listed phases, one built by analogy with a form of Ca₃Ni₆PtB₂.", "No lower state came from starting with parallel or opposed spins."]}, "run_times": {"relaxation_and_ground_state": ["The learned potential PET-OMat, first guess at the structure, which DFT may not use (12 atoms): 12 s on 4 vCPUs (AMD EPYC).", "r²SCAN single point, 7 runs (12 atoms): from 10 s (196 k-points, light settings) to 25 s (196 k-points, spin-polarised, light settings) on 4 vCPUs (AMD EPYC), summing to 2.0 min.", "r²SCAN single point, 4 runs (spin-polarised, light settings): from 10 s to 19 s (both of those: 12 atoms, 196 k-points) on 16 vCPUs (AMD EPYC), summing to 50 s.", "r²SCAN relaxation (12 atoms, 245 k-points, 5 steps): 9 s on 16 vCPUs (AMD EPYC).", "r²SCAN single point with band energies (12 atoms, 320 k-points, bands at 154 k-points): 13 s on 16 vCPUs (AMD EPYC).", "Together these used 28 vCPU-minutes."]}}